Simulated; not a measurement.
{"series": "CH2C(CH2)N* → CH2CN* + CH2* on NiSi₂(111)", "what_changes": "the layer that covers the face", "about": "These values are gathered from the members' own records, and the series may have further members that aren't given here. A pair of members is compared in the methods that have both. The methods disagree on it if two put it in opposite orders, each by more than any stated margin, and it's otherwise too close to tell if one is within that margin. Signs are counted likewise. A percentage is null where the mean size is within the margin. Agreement between methods doesn't show that they're right.", "quantities": [{"quantity": "the top above the reactants, in eV", "methods_and_checks": ["Plane-wave PAW DFT. rev-vdW-DF2 made the structures and vibrations, from starts that learned potentials proposed, and r²SCAN+rVV10, optB88-vdW and RPBE are single points on those structures. optB88-vdW is close kin to rev-vdW-DF2, so their agreement shows little. RPBE has no dispersion, so it binds large fragments too weakly, to the slab and to each other. A star marks what is adsorbed. Energies are electronic, with no zero-point energy unless they say so. PET-MAD ran with D3 dispersion. A covered cell keeps its whole layer, and no barrier to getting through that is counted. Against 15 barriers of small molecules on Ru, Rh, Ir and NiAl, derived from measurements (three are those of functionals that match molecular beams, one of them RPBE), the mean absolute error was 0.41 eV (46% of the mean size) in rev-vdW-DF2, 0.50 (55%) in r²SCAN+rVV10, 0.35 (39%) in optB88-vdW and 0.16 (18%) in RPBE. On average rev-vdW-DF2 put the 7 from the gas 0.56 eV (77%) too low, the 5 splittings on the surface 0.29 eV (31%) too low and the 3 recombinations 0.28 eV (22%) too high. In rev-vdW-DF2, 29 differences between them of over 0.2 eV (0.87 on average) were 58% off, and 86% had the right sign. So rev-vdW-DF2 missed our pass mark (0.2 eV and 25%, with differences under 50% off and 85% right in sign). RPBE met it. Trends between faces are barely tested. No measured case had a halogen, a precursor or a large ligand, or was on Mo or a silicide. That check is of clean faces. Among spectators only two values were checked, water's binding among O on Ru and CO's barrier to burning among O on Rh (with 0.44 of a layer, against the measured 0.5), and the mean absolute error was 0.18 eV (20% of the mean size) in rev-vdW-DF2, 0.33 (37%) in r²SCAN+rVV10, 0.18 (21%) in optB88-vdW and 0.27 (30%) in RPBE. These are too few for a pass."], "members": [{"member": "none", "rev-vdW-DF2": 1.84, "r²SCAN+rVV10": 1.87, "optB88-vdW": 1.89, "RPBE": 1.9}, {"member": "Si*, 18 in the cell, or 15.6 a nm²", "note": "Its own record lists doubts. ", "rev-vdW-DF2": 1.99, "r²SCAN+rVV10": 2.22, "optB88-vdW": 1.93, "RPBE": 1.95}], "agreement": {"margin": 0.05, "all methods but RPBE": {"on_each_member's_sign": {"agree": 2, "disagree": 0}, "on_each_pair's_order": {"agree": 0, "disagree": 0, "too_close_to_tell": 1}}, "all methods": {"on_each_member's_sign": {"agree": 2, "disagree": 0}, "on_each_pair's_order": {"agree": 0, "disagree": 0, "too_close_to_tell": 1}}, "r²SCAN+rVV10 against rev-vdW-DF2": {"on_each_member's_sign": {"agree": 2, "disagree": 0}, "on_each_pair's_order": {"agree": 1, "disagree": 0}, "mean_difference": 0.13, "mean_absolute_difference_as_percent_of_the_mean_size": 6.8, "mean_absolute_difference_in_changes_between_members_as_percent_of_their_mean_size": 133.3}, "optB88-vdW against rev-vdW-DF2": {"on_each_member's_sign": {"agree": 2, "disagree": 0}, "on_each_pair's_order": {"agree": 0, "disagree": 0, "too_close_to_tell": 1}, "mean_difference": -0.005, "mean_absolute_difference_as_percent_of_the_mean_size": 2.9, "mean_absolute_difference_in_changes_between_members_as_percent_of_their_mean_size": 73.3}, "RPBE against rev-vdW-DF2": {"on_each_member's_sign": {"agree": 2, "disagree": 0}, "on_each_pair's_order": {"agree": 0, "disagree": 0, "too_close_to_tell": 1}, "mean_difference": 0.01, "mean_absolute_difference_as_percent_of_the_mean_size": 2.6, "mean_absolute_difference_in_changes_between_members_as_percent_of_their_mean_size": 66.7}}}]}